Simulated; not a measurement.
{"formula": "C8H7NdO9", "space_group": "P-1", "property": "orbital make-up of the electronic states", "method": {"name": "r²SCAN+rVV10, with Löwdin's projections of the states", "program": "our DFT code", "known_error": "In our tests on 61 crystals, our DFT code and VASP agreed within 0.05 eV on a centre and 1 point on a share nine times in ten, but another choice of orbitals often changes a share by 10 to 60% of itself, and typically moves a centre by 0.1 eV, or by 0.3 for an early metal's d and 0.7 for a metal's p."}, "notes": ["Our DFT code projects the states on free atoms' orbitals, made orthogonal by Löwdin's method, and our own script averages over energy, so counts and shares are approximate.", "A shell's centre is the mean energy of the middle 80% of its filled states, over all its element's atoms, and its marks are the means around their 10% and 90% points. Its count includes its share of the bonds, so a formally empty shell has one too.", "What a shell has below the lowest energy that is counted, as in the 2s bands of N, O and F, is left out, so its count can be short.", "Energies are from the valence-band top, and states are counted down to −12 eV. A shell may have gaps between its marks, so its centre is a mean and needn't be a level. Weight in a distant band can pull a mark far out, and the centre too.", "The shares of the highest filled and the lowest empty state are means over any states that are degenerate with them. Those within 0.3 eV can differ, since a flatter band nearby can outweigh that state.", "The rest of the states lies in shells that aren't named, such as most elements' outer s, or in no orbital, as between the atoms. Most metals' empty p shells aren't projected on, so their neighbours' counts and shares take in part of that weight.", "The d shell of Nd is wide enough to take in part of the neighbours' states, so its weight in the filled states can be too high.", "The remaining notes are on the crystal's structure and ground state.", "Nd is calculated as trivalent, with its 4f electrons held in the core, so their moment and levels are left out. Its PAW file is pslibrary's, regenerated with an added f projector that was set by agreement with VASP.", "The gap in r²SCAN+rVV10 is usually too narrow, but the 4f levels that are left out, above all Pr's and Tb's, can really lie inside a wide gap, and make the real one narrower still."], "values": {"filled_shells": {"Nd 5d": {"electrons_per_atom": 1.1, "centre_eV": -3.97, "lower_mark_eV": -7.3, "upper_mark_eV": -0.9}, "H 1s": {"electrons_per_atom": 0.5, "centre_eV": -5.49, "lower_mark_eV": -8.8, "upper_mark_eV": -2.0}, "C 2p": {"electrons_per_atom": 2.2, "centre_eV": -4.82, "lower_mark_eV": -8.6, "upper_mark_eV": -1.3}, "O 2p": {"electrons_per_atom": 4.7, "centre_eV": -3.17, "lower_mark_eV": -7.2, "upper_mark_eV": -0.5}}, "shares_within_0.3_eV_of_the_valence_band_top_percent": {"O 2p": 77, "C 2p": 18, "H 1s": 1, "Nd 5d": 1, "the rest": 3}, "shares_within_0.3_eV_of_the_conduction_band_bottom_percent": {"C 2p": 53, "O 2p": 27, "Nd 5d": 8, "H 1s": 4, "the rest": 7}, "shares_of_the_highest_filled_state_percent": {"O 2p": 74, "C 2p": 21, "H 1s": 2, "Nd 5d": 1, "the rest": 3}, "shares_of_the_lowest_empty_state_percent": {"C 2p": 51, "O 2p": 26, "Nd 5d": 12, "H 1s": 5, "the rest": 7}}, "structure": {"cell": {"a": 7.014, "b": 7.972, "c": 9.227, "alpha": 67.77, "beta": 86.26, "gamma": 83.59}, "sites": [["Nd", "2i", 0.2463, 0.0058, 0.3669], ["H", "2i", 0.0445, 0.6765, 0.2444], ["H", "2i", 0.2355, 0.6988, 0.038], ["H", "2i", 0.253, 0.4578, 0.9045], ["H", "2i", 0.3307, 0.0879, 0.8633], ["H", "2i", 0.3571, 0.4457, 0.5848], ["H", "2i", 0.4205, 0.7712, 0.7249], ["H", "2i", 0.422, 0.358, 0.1704], ["C", "2i", 0.0331, 0.1964, 0.9981], ["C", "2i", 0.0818, 0.2897, 0.8274], ["C", "2i", 0.1126, 0.6455, 0.7027], ["C", "2i", 0.2001, 0.4557, 0.7961], ["C", "2i", 0.2353, 0.1257, 0.6405], ["C", "2i", 0.2558, 0.1968, 0.7667], ["C", "2i", 0.3585, 0.3748, 0.712], ["C", "2i", 0.4383, 0.6578, 0.234], ["O", "2i", 0.0624, 0.3122, 0.2822], ["O", "2i", 0.0754, 0.0967, 0.6047], ["O", "2i", 0.1401, 0.7773, 0.9506], ["O", "2i", 0.1587, 0.102, 0.0896], ["O", "2i", 0.2319, 0.7511, 0.6148], ["O", "2i", 0.3232, 0.7563, 0.2853], ["O", "2i", 0.388, 0.0993, 0.5668], ["O", "2i", 0.3939, 0.5933, 0.1367], ["O", "2i", 0.4678, 0.2288, 0.2166]], "relaxed_in": "r²SCAN+rVV10", "starting_structure": "a measured one from the Crystallography Open Database"}, "ground_state": {"method": "r²SCAN+rVV10", "program": "our DFT code", "energy_above_hull_meV_per_atom": 126, "magnetic_order_without_4f_moments": "none"}, "run_times": {"this_property": ["Our DFT code, r²SCAN+rVV10 single point with density of states (50 atoms, 48 k-points, 448-point k-mesh for the density of states): 2.2 min on 16 vCPUs (AMD EPYC)."]}}